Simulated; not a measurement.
{"formula": "C7H6ClN3", "space_group": "P2_1/c", "property": "band gap", "method": {"name": "HSE06, without phonons or spin–orbit coupling, but for the values that name the coupling", "program": "dft", "known_error": ""}, "notes": ["Coordinates of k are in the reciprocal axes of the conventional cell."], "values": {"band_gap_eV": 3.83, "gap_type": "direct", "valence_top_at": "zone-boundary point k = (0.5, 0, 0)", "conduction_bottom_at": "zone-boundary point k = (0.5, 0, 0)", "least_direct_gap_eV": 3.83, "band_gap_with_spin_orbit_eV": 3.83}, "structure": {"cell": {"a": 7.176, "b": 9.469, "c": 10.776, "beta": 108.17}, "sites": [["C", "4e", 0.0749, 0.1767, 0.4573], ["C", "4e", 0.2091, 0.0776, 1.0009], ["C", "4e", 0.227, 0.5272, 0.4133], ["C", "4e", 0.2715, 0.0584, 0.1357], ["C", "4e", 0.3075, 0.6589, 0.4586], ["C", "4e", 0.3538, 0.5718, 0.6789], ["C", "4e", 0.3706, 0.679, 0.5923], ["H", "4e", 0.0429, 0.6302, 0.1216], ["H", "4e", 0.0421, 0.1809, 0.5492], ["H", "4e", 0.2548, 0.1394, 0.2025], ["H", "4e", 0.318, 0.7412, 0.3914], ["H", "4e", 0.408, 0.5913, 0.783], ["H", "4e", 0.434, 0.7204, 0.1318], ["N", "4e", 0.0931, 0.1528, 0.7944], ["N", "4e", 0.1223, 0.1872, 0.922], ["N", "4e", 0.1537, 0.0256, 0.7886], ["Cl", "4e", 0.2815, 0.0561, 0.4836]], "relaxed_in": "r²SCAN+rVV10", "starting_structure": "a measured one from the Crystallography Open Database"}, "ground_state": {"method": "r²SCAN+rVV10", "program": "dft", "energy_above_hull_meV_per_atom": 340, "band_gap_eV": 3.09, "magnetic_order": "none"}, "notes_on_the_results": {"notes": ["Spin–orbit coupling doesn't change the gap in r²SCAN on this structure, and so is taken not to change HSE06's.", "The remaining notes are on the crystal's structure and ground state.", "Its volume ends 7% smaller than in the measured structure from which it began. The calculation leaves out thermal and zero-point expansion."]}, "run_times": {"this_property": ["HSE06 single point with band energies (68 atoms, 12 k-points, bands at 6 k-points): 32 s on 32 vCPUs (Intel Xeon).", "r²SCAN single point, 2 runs (68 atoms): 17 s (20 k-points) and 26 s (60 k-points) on 16 vCPUs (Intel Xeon).", "r²SCAN single point with band energies, 3 runs (68 atoms, 20 k-points): from 21 s (bands at 10 k-points) to 45 s (bands at 63 k-points) on 16 vCPUs (Intel Xeon), summing to 95 s.", "r²SCAN+SOC single point with band energies (68 atoms, 20 k-points, with a search for the band edges over many further k-points): 42 s on 16 vCPUs (Intel Xeon).", "Together these used 65 vCPU-minutes.", "Of these, the runs added for a study of the band edges with spin–orbit coupling (methods run: r²SCAN, r²SCAN+SOC) used 48 vCPU-minutes.", "A calculation may also rest on runs that weren't added for it."]}}